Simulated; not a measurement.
{"material": "amorphous W₆₀Ni₂₃Mo₁₇", "family": "amorphous metals", "design": {"base": "W", "second": "Ni", "second_percent": 23, "third": "Mo", "third_percent": 17, "fourth": null, "fourth_percent": 0}, "nominal_atomic_percent": {"Mo": 17.0, "Ni": 23.0, "W": 60.0}, "method": "The learned potential PET-MAD-S 1.6 cooled 6 melts of about 100 atoms (starting temperature 2500 to 2900 K) at 20 to 66 K/ps, with its pressure corrected to DFT's, to 45% of their starting temperature, and then to 300 K in a few ps. r²SCAN then relaxed each glass's atoms and volume at 0 K. So fast a quench leaves more disorder than a real glass has, and the composition may really crystallise or unmix. VASP then calculated the cells in r²SCAN at one k-point, without spin. A cell counts as relaxed if no force is over 0.15 eV/Å. For the moduli, our DFT code relaxed the atoms of each cell further, to a tolerance of 0.01 eV/Å, in r²SCAN at one k-point, at VASP's volume and with spin treated as in VASP. In the cells that gave moduli, no atom moved by more than 0.11 Å. Our DFT code then relaxed the atoms again under each of six strains, at ±1%. A cell gives no moduli if an atom then moves by over 0.15 Å. The cells that stay elastic may be stiffer than the others. A standard error from two or three cells can be far too small. One k-point is coarse for a metal, so a finer mesh could move the moduli either way. The moduli are Voigt's averages, an upper bound. Neighbours are counted within the mean of their solid-angle shells, and their means are over the atoms. The mean bond length averages each kind of bond's median. The formation energy is from the elements' crystals and molecules, whose runs had their own cutoff and k-meshes, with no correction.", "check_against_measurements": {"summary": "Against measurements on amorphous metals, this method's mean error, and its root-mean-square error in a change, were: density 3% high and 9% (31 cases); Young's modulus 9% low and 17% (58 cases, and 2 with no value). Over amorphous materials of all sorts, they were 1% high and 2% for 50 bond lengths, and 1% high and 13% for 53 coordination numbers. No formation energy or thermal conductivity was compared. Magnetisations were compared almost only for alloys rich in Fe, Co and Ni. The spins start parallel, so a dilute alloy can keep a moment here and really be no ferromagnet, as Co₄₅Y₅₅ did, with 0.12 T. Moduli for which DFT relaxed the atoms under strain, as here, weren't compared with measurements. In those that were, a learned potential proposed how the atoms shift, which relaxes them less fully, and so gives stiffer values. So this record's method is probably further below measured moduli, on average, than that comparison shows.", "properties": {"density": {"bar": "missed, with an error in a change of 9%, against a bar of 5.5% and 80% for predicting no change", "least_change_taken_as_resolved": "10%"}, "Young's modulus": {"bar": "unchecked", "least_change_taken_as_resolved": "22%"}}}, "density_g_per_cm3": {"mean": 15.555, "standard_error": 0.008, "cells": 6}, "youngs_modulus_gpa": {"mean": 172.202, "standard_error": 5.578, "cells": 3}, "mean_coordination": {"mean": 12.6, "standard_error": 0.043, "cells": 6}, "mean_bond_length_angstrom": {"mean": 2.787, "standard_error": 0.002, "cells": 6}, "formation_energy_ev_per_atom": {"mean": 0.309, "standard_error": 0.003, "cells": 6}, "reuss_lower_bound_on_youngs_modulus_gpa": 165.158, "neighbours": {"Mo": {"Mo": {"number": 2.078, "median_distance_angstrom": 2.923}, "Ni": {"number": 2.627, "median_distance_angstrom": 2.686}, "W": {"number": 8.235, "median_distance_angstrom": 2.864}}, "Ni": {"Mo": {"number": 1.942, "median_distance_angstrom": 2.686}, "Ni": {"number": 2.174, "median_distance_angstrom": 2.511}, "W": {"number": 7.21, "median_distance_angstrom": 2.653}}, "W": {"Mo": {"number": 2.333, "median_distance_angstrom": 2.864}, "Ni": {"number": 2.764, "median_distance_angstrom": 2.653}, "W": {"number": 7.894, "median_distance_angstrom": 2.874}}}, "notes_on_the_results": {"remarks": ["1 of the 6 melts showed Bragg peaks at first, and ended amorphous only when cooled again, faster.", "Cell 1 gave no elastic constants. An atom moved by over 0.15 Å under a strain of 1%, which doesn't count as elastic.", "Cell 4 gave no elastic constants. An atom moved by over 0.15 Å under a strain of 1%, which doesn't count as elastic.", "Cell 5 gave no elastic constants. An atom moved by over 0.15 Å under a strain of 1%, which doesn't count as elastic."]}, "run_times": ["tight r²SCAN relaxation in our DFT code, 6 runs (100 atoms): 38 to 147 s each on 16 vCPUs (AMD EPYC, Intel Xeon).", "r²SCAN relaxations in our DFT code at a strain of each sign, 23 runs (100 atoms): 69 to 178 s each on 16 vCPUs (AMD EPYC, Intel Xeon)."]}